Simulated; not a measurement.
{"formula": "CaPtIn6", "space_group": "P4/mmm", "property": "electric field gradients and quadrupole couplings", "method": {"name": "r²SCAN", "program": "dft", "known_error": "These runs use's own PAW data, which differ from the ground state's."}, "notes": ["The gradients are for atoms at rest. Vzz is the tensor's principal value of largest size. A coupling is the size of eQVzz/h, for the isotope's tabulated quadrupole moment Q (Stone, IAEA, INDC(NDS)-0833, 2021). A site's number counts its element's sites in the structure's order.", "Spin–orbit coupling is left out, which can move the gradients at and beside Pt and In. In our tests it moved some heavy elements' by next to nothing, and Bi's in Bi₂Se₃ by over half.", "At Ca, In1 and In2, a coarser mesh of k-points may change the gradient by up to a quarter, or by 0.04 × 10²¹ V/m² where it is small.", "We haven't compared a gradient at Pt with measurement, so the known error doesn't cover it."], "caution": "Some of these results are doubtful; see the notes after them.", "values": {"sites": {"Ca": {"Vzz_1e21_V_per_m2": 1.5, "asymmetry": 0.0, "isotope": "43Ca", "quadrupole_coupling_size_MHz": 1.48, "highest_NQR_line_MHz": 0.318}, "Pt": {"Vzz_1e21_V_per_m2": -1.79, "asymmetry": 0.0, "Vzz_axis": "along c"}, "In1": {"Vzz_1e21_V_per_m2": -2.03, "asymmetry": 0.0, "isotope": "115In", "quadrupole_coupling_size_MHz": 37.9, "highest_NQR_line_MHz": 6.32}, "In2": {"Vzz_1e21_V_per_m2": 9.06, "asymmetry": 0.35, "isotope": "115In", "quadrupole_coupling_size_MHz": 169, "highest_NQR_line_MHz": 27.9}}}, "structure": {"cell": {"a": 4.572, "c": 9.682}, "sites": [["Ca", "1a", 0, 0, 0], ["Pt", "1b", 0, 0, 0.5], ["In", "2h", 0.5, 0.5, 0.1422], ["In", "4i", 0, 0.5, 0.3363]], "relaxed_in": "r²SCAN", "starting_structure": "a calculated one from the Open Quantum Materials Database"}, "ground_state": {"method": "r²SCAN", "program": "dft", "energy_above_hull_meV_per_atom": 38, "magnetic_order": "none"}, "notes_on_the_results": {"notes": ["At Pt, a coarser mesh of k-points changes the gradient by 13%.", "By Löwdin's projections in the DFT code, Pt's d orbitals hold 9.09 electrons, and dxy + dx²−y² − (dxz + dyz)/2 − dz² is 0.00, with z along the axis of Vzz. These counts move charge from anions to cations, so they compare only between sites with like neighbours, and to about 0.03 electron. A positive imbalance makes Vzz more positive, but uneven p orbitals, which aren't counted, often outweigh it.", "The gradient at Pt is what is left of large parts that cancel."]}, "run_times": {"this_property": ["r²SCAN single point with electric field gradients (8 atoms, 1,960 k-points): 1.8 min on 4 vCPUs (Intel Xeon).", "r²SCAN single point with electric field gradients on a coarser k-mesh as a check (8 atoms, 968 k-points): 49 s on 4 vCPUs (Intel Xeon).", "r²SCAN single point (8 atoms, 432 k-points): 22 s on 4 vCPUs (AMD EPYC).", "Together these used 12 vCPU-minutes."]}}